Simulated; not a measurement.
{"material": "amorphous Sb₂₃As₁₆Te₆₁", "family": "chalcogenide glasses", "design": {"Ge": 0, "As": 16, "Sb": 23, "Si": 0, "Ga": 0, "chalcogens": {"Te": 100}}, "nominal_atomic_percent": {"Sb": 23, "As": 16, "Te": 61.0}, "method": "One small cell of this glass, which a learned potential quenched from the melt. r²SCAN-D3 in the DFT code relaxed the atoms without spin, in a cell whose volume the potential had set, and HSE06 was run on the result. A gap lies between a cell's highest filled and lowest empty levels at Γ. The gap without tail states leaves about four orbitals per hundred atoms out of each band. The formation energy is from the elements' crystals, with no correction. The quench is many orders of magnitude faster than any real melt's, and the glass has no hydrogen or pores, so a deposited film may be denser or lighter. This composition may crystallise or unmix when it is really melted. In tests r²SCAN-D3 lowered the potential's resting cells by 20 to 75 meV/atom, so the potential's structures are approximate. No glass with Sb and without Ge was compared with measurements. In such selenides this potential has given Sb four Se at 2.72 Å, where measured Ge–Ga–Sb–Se glasses have three at 2.58 Å, so this network may be its artefact.", "check_against_measurements": "None of these values has been checked against measurements.", "atoms_in_the_cell": {"As": 13, "Sb": 19, "Te": 50}, "shows_crystalline_order": false, "formation_energy_ev_per_atom": 0.036, "r2scan_gap_ev": 0.249, "r2scan_gap_without_tail_states_ev": 0.922, "hse06_gap_ev": 0.338, "hse06_gap_without_tail_states_ev": 1.212, "relaxation": {"converged": true, "steps": 22, "energy_change_ev": -2.857, "largest_force_left_ev_per_angstrom": 0.043}, "structure_from_the_learned_potential": {"cubic_cell_side_angstrom": 13.996, "positions_angstrom": {"As": [[3.517, 13.053, 5.859], [9.743, 4.756, 2.972], [4.495, 1.129, 4.887], [11.919, 7.741, 9.724], [8.429, 2.451, 2.664], [3.812, 11.451, 13.974], [11.206, 2.556, 11.294], [12.118, 7.519, 7.181], [8.248, 6.292, 13.909], [10.281, 11.952, 1.728], [7.724, 6.138, 2.343], [13.081, 3.552, 9.916], [1.325, 8.902, 12.028]], "Sb": [[5.435, 9.69, 3.949], [1.973, 3.023, 4.853], [12.231, 1.154, 2.704], [3.577, 6.577, 9.445], [1.439, 0.742, 8.696], [9.025, 2.016, 0.1], [7.337, 9.612, 9.166], [1.214, 9.904, 6.804], [5.616, 7.591, 5.99], [0.81, 7.021, 3.931], [7.242, 7.195, 10.857], [6.223, 3.865, 2.16], [9.03, 10.635, 5.7], [5.411, 0.858, 12.832], [8.927, 12.27, 11.839], [11.763, 7.829, 0.664], [6.991, 0.023, 4.35], [13.984, 11.905, 0.271], [5.252, 2.181, 7.256]], "Te": [[0.247, 2.045, 13.114], [9.881, 6.093, 9.805], [10.522, 4.975, 13.894], [0.565, 13.602, 2.783], [13.65, 5.987, 10.829], [5.966, 9.878, 0.074], [0.934, 13.928, 5.948], [6.273, 11.401, 11.308], [6.402, 11.753, 6.184], [2.082, 9.761, 4.021], [8.903, 2.894, 9.984], [2.657, 10.864, 10.764], [7.913, 1.193, 6.716], [4.975, 7.75, 1.794], [6.304, 4.496, 5.207], [11.612, 4.176, 7.813], [6.126, 5.444, 8.935], [2.058, 9.489, 0.563], [6.657, 3.457, 13.169], [12.175, 1.793, 6.355], [9.079, 4.648, 5.583], [1.555, 13.643, 12.329], [9.95, 10.609, 9.62], [11.65, 13.859, 0.183], [11.07, 13.706, 7.879], [3.698, 2.539, 10.898], [13.644, 3.815, 1.737], [2.328, 3.908, 12.804], [12.376, 10.003, 6.336], [4.079, 13.627, 8.45], [0.464, 11.65, 9.257], [4.05, 12.601, 2.36], [13.313, 4.369, 4.528], [0.729, 6.541, 0.98], [12.36, 10.323, 2.303], [0.749, 7.064, 7.139], [12.902, 9.98, 12.22], [11.124, 7.213, 3.37], [2.203, 3.465, 7.622], [7.644, 0.353, 10.35], [11.986, 0.131, 10.468], [8.352, 7.978, 6.738], [3.218, 5.514, 4.028], [3.907, 1.226, 1.282], [4.413, 7.361, 11.978], [9.175, 8.792, 13.705], [4.252, 9.076, 8.114], [10.403, 13.2, 4.05], [8.197, 9.862, 3.141], [7.579, 13.51, 0.529]]}}, "structure_relaxed_by_dft": {"cubic_cell_side_angstrom": 13.996, "positions_angstrom": {"As": [[3.704, 12.812, 5.66], [10.044, 5.018, 2.881], [4.511, 1.005, 4.722], [12.155, 7.54, 9.902], [8.392, 2.464, 2.888], [3.706, 11.499, 13.6], [11.298, 2.535, 11.319], [12.339, 7.308, 7.356], [7.996, 6.721, 0.396], [10.03, 11.507, 2.082], [7.832, 6.204, 2.818], [13.167, 3.326, 9.821], [0.883, 8.88, 12.14]], "Sb": [[5.247, 9.924, 3.788], [1.962, 3.059, 4.446], [12.189, 0.97, 2.604], [3.699, 5.923, 9.488], [1.303, 0.245, 8.558], [8.822, 2.113, 0.226], [7.078, 9.7, 9.092], [1.218, 10.144, 6.877], [5.603, 7.744, 5.695], [0.906, 7.155, 4.128], [7.097, 7.438, 11.047], [6.271, 3.957, 2.435], [9.158, 10.672, 5.994], [5.396, 1.2, 12.839], [8.784, 12.494, 11.524], [11.889, 8.02, 0.771], [7.112, 0.251, 3.871], [13.768, 12.04, 0.246], [5.076, 2.027, 7.104]], "Te": [[0.346, 1.927, 12.887], [9.933, 6.211, 10.162], [10.229, 5.206, 0.24], [0.704, 13.774, 2.573], [13.833, 5.695, 10.777], [5.86, 9.923, 13.667], [1.015, 13.294, 5.84], [6.077, 11.687, 11.071], [6.849, 12.063, 6.743], [2.248, 9.716, 3.923], [9.097, 3.091, 10.028], [2.392, 10.402, 10.555], [8.02, 0.96, 6.499], [5.17, 8.026, 1.673], [6.028, 4.313, 5.51], [11.881, 3.967, 7.615], [6.477, 5.564, 9.034], [1.872, 9.78, 0.483], [6.632, 3.738, 13.254], [12.497, 1.419, 6.598], [8.702, 3.832, 6.21], [1.589, 13.631, 12.094], [9.79, 10.597, 9.519], [11.473, 13.878, 0.066], [11.047, 13.523, 8.042], [3.655, 3.194, 10.722], [13.818, 4.231, 1.662], [2.468, 3.742, 13.132], [12.403, 9.729, 6.327], [3.962, 13.18, 8.267], [0.16, 11.525, 9.336], [4.183, 12.656, 1.953], [13.391, 4.323, 4.425], [0.965, 6.77, 1.164], [12.492, 10.366, 2.421], [0.985, 7.204, 7.362], [12.572, 10.142, 12.237], [11.331, 7.296, 3.523], [2.264, 3.063, 7.279], [7.605, 0.675, 10.137], [11.812, 13.994, 10.706], [8.322, 7.999, 6.7], [3.293, 5.59, 4.13], [3.664, 1.303, 1.118], [4.232, 7.46, 11.762], [9.232, 9.054, 13.979], [4.249, 8.808, 7.864], [10.433, 13.216, 4.092], [8.468, 9.841, 3.353], [7.378, 13.653, 0.258]]}}, "run_times": ["a learned potential's quench at 0.5 K/ps in LAMMPS, 4 melts to a run, 4 runs (400 atoms): 5,349 to 6,438 s each on 4 vCPUs (AMD EPYC).", "a learned potential's quench of 6 small cells in LAMMPS (82 atoms): 250 s on 4 vCPUs (AMD EPYC).", "r²SCAN-D3 relaxation, 6 runs (82 atoms): 248 to 708 s each on 16 vCPUs (AMD EPYC, Intel Xeon).", "r²SCAN-D3 single point, 6 runs (82 atoms): 13 to 23 s each on 16 vCPUs (AMD EPYC, Intel Xeon).", "HSE06 single point, 6 runs (82 atoms): 27 to 45 s each on 16 vCPUs (AMD EPYC)."]}